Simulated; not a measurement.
{"formula": "SrBi2F8", "space_group": "C2/m", "property": "Seebeck coefficient against doping and temperature", "of": {"carriers": "holes"}, "method": {"name": "Boltzmann equation at a constant relaxation time, on r²SCAN's bands with spin–orbit coupling", "program": "The DFT code and BoltzTraP2 26.3.1", "known_error": "In our only tests with gaps over 1 eV in r²SCAN, on three oxides and TiCoSb, whose gaps reach 2.2 eV, it fell short of all 14 measured coefficients, typically by a third."}, "notes": ["BoltzTraP2 interpolated the bands from 237 k-points that symmetry leaves distinct, and misses further points near the edges by about 1 meV.", "Each mass is that of one parabolic band with as many holes and the same conductivity or Seebeck coefficient.", "The values without an axis are for grains of all orientations side by side. In so low a symmetry the axes are the conductivity's principal ones, which are found anew at each doping and temperature.", "While one sign of carrier conducts, the coefficient depends on how the relaxation time changes with energy, and not on its length. The second set of values has scattering in proportion to the density of states, which in doped crystals missed measurements by more, nearly always falling short, and sometimes had the wrong sign.", "The highest power factor is sought among the dopings of 10¹⁷ to 10²¹ per cm³ that give the coefficient the carriers' own sign, and leave the Fermi level within 0.5 eV of the gap.", "Doping only moves the Fermi level in the static crystal's bands, which is crude at 10²¹ per cm³. Phonon drag and polarons are left out, and whether the crystal can be so doped or so heated isn't calculated.", "The remaining notes are on the crystal's structure and ground state.", "Without spin–orbit coupling, the gap in r²SCAN of a compound of Pb, Bi or Po can be far wider than the real one, as it is in PbTe and Bi₂Te₃.", "With spin–orbit coupling a gap in r²SCAN is usually too narrow, so it needn't be nearer the real one than the gap without."], "structure": {"cell": {"a": 7.116, "b": 10.531, "c": 4.311, "beta": 102.77}, "sites": [["Sr", "2a", 0, 0, 0], ["Bi", "4h", 0, 0.3212, 0.5], ["F", "4g", 0, 0.2397, 0], ["F", "4i", 0.3652, 0, 0.1878], ["F", "8j", 0.1853, 0.134, 0.5737]], "relaxed_in": "r²SCAN", "starting_structure": "a calculated one, made by putting other elements into a structure from the Materials Project or the Crystallography Open Database and relaxing it with the learned potential PET-OMat"}, "values": {"net_doping_per_cm3": [1e+18, 1e+19, 1e+20, 1e+21], "seebeck_coefficient_microvolt_per_K": {"300 K": [637, 439, 246, 84], "600 K": [718, 520, 323, 136], "900 K": [760, 562, 364, 171]}, "seebeck_coefficient_with_scattering_by_density_of_states_microvolt_per_K": {"300 K": [577, 380, 191, 54], "600 K": [671, 473, 278, 104], "900 K": [720, 522, 325, 137]}, "seebeck_coefficient_by_axis_microvolt_per_K": {"best conducting": {"300 K": [637, 439, 246, 82], "600 K": [716, 518, 321, 134], "900 K": [759, 560, 363, 170]}, "second": {"300 K": [646, 448, 255, 89], "600 K": [726, 527, 330, 137], "900 K": [762, 563, 365, 168]}, "third": {"300 K": [626, 429, 236, 81], "600 K": [714, 516, 320, 138], "900 K": [761, 562, 365, 174]}}, "conductivity_over_relaxation_time_1e18_per_ohm_m_s": {"300 K": [0.014, 0.14, 1.4, 11], "600 K": [0.011, 0.11, 1.1, 9.8], "900 K": [0.0095, 0.095, 0.94, 8.4]}, "conductivity_over_relaxation_time_by_axis_1e18_per_ohm_m_s": {"best conducting": {"300 K": [0.021, 0.21, 2.0, 17], "600 K": [0.017, 0.17, 1.7, 14], "900 K": [0.014, 0.14, 1.4, 12]}, "second": {"300 K": [0.011, 0.11, 1.1, 9.6], "600 K": [0.0095, 0.095, 0.94, 8.4], "900 K": [0.0081, 0.081, 0.8, 7.2]}, "third": {"300 K": [0.01, 0.1, 0.97, 7.2], "600 K": [0.0078, 0.077, 0.76, 6.5], "900 K": [0.0064, 0.064, 0.63, 5.7]}}, "fermi_level_below_the_valence_band_top_eV": {"300 K": [-0.13, -0.07, 0.0, 0.1], "600 K": [-0.32, -0.2, -0.07, 0.08], "900 K": [-0.52, -0.34, -0.16, 0.04]}, "conductivity_mass_in_electron_masses": {"300 K": [2.0, 2.0, 2.1, 2.5], "600 K": [2.5, 2.5, 2.5, 2.9], "900 K": [3.0, 3.0, 3.0, 3.3]}, "seebeck_mass_in_electron_masses": {"300 K": [3.0, 3.0, 3.1, 2.9], "600 K": [2.9, 2.9, 2.8, 2.7], "900 K": [2.6, 2.6, 2.6, 2.5]}, "highest_power_factor_over_relaxation_time_1e10_W_per_m_K2_s": {"300 K": 10, "600 K": 19, "900 K": 25}, "doping_at_that_power_factor_per_cm3": {"300 K": 4e+20, "600 K": 6e+20, "900 K": 9e+20}, "seebeck_coefficient_at_that_power_factor_microvolt_per_K": {"300 K": 150, "600 K": 174, "900 K": 180}, "gap_of_these_bands_eV": 4.25}, "ground_state": {"method": "r²SCAN", "program": "dft", "energy_above_hull_meV_per_atom": 29, "magnetic_order": "none"}, "notes_on_the_results": {"notes": ["The bands have a gap of 4.25 eV, against a gap of 4.96 eV without spin–orbit coupling.", "Within 0.3 eV of their top, the valence bands have maxima at a point near k = (0.42, 0, −0.54) (2 valleys). Here k is in the reciprocal axes of the conventional cell. Valleys with a barrier of under 15 meV between them count as one."]}, "run_times": {"this_property": ["r²SCAN+SOC single point with band energies, 2 runs (11 atoms, 72 k-points): 12 s (bands at 88 k-points) and 44 s (bands at 181 k-points) on 16 vCPUs (Intel Xeon).", "BoltzTraP2, band interpolation and Boltzmann transport (11 atoms, 4 bands, 237 irreducible k-points): 4 s on 4 vCPUs (Intel Xeon).", "BoltzTraP2, band interpolation and search for valleys (11 atoms, 4 bands, 237 irreducible k-points): 2 s on 4 vCPUs (Intel Xeon).", "Together these used 15 vCPU-minutes."]}}